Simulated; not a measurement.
{"formula": "FeNi12Sn3", "space_group": "P4/mmm", "property": "magnetic ground state among collinear orders", "method": {"name": "r²SCAN", "program": "dft", "known_error": "On metals of V to Ni other than oxides and halides in our tests, it told rightly whether a magnet has a net moment or is an antiferromagnet in 82 of 96, made strong magnets' net moments 14% too large on average, and gave moments to 13 of 22 that have no magnetic order. Its competing phases and elements may have used any of our builds. Put on one zero, their energies agreed within 0.13 meV per atom in nine of ten, but about one magnetic run in fifty ended in another state."}, "notes": ["The moments are spins alone, and a site's is that within a sphere whose radius is about 0.4 of its atom's shortest bond.", "A label such as Ni1 counts that element's sites, in the structure's order.", "The values with spin–orbit coupling rest on a further run, with no atom moved and the spins started along c. All the others leave it out.", "Moments that are too large can reverse the polarisation's sign, as they do in iron.", "r²SCAN puts the magnetic metals Cr, Fe and Co too low in energy beside many of their compounds, so one that has been made can seem unstable, most of all where that element is among its competing phases.", "In our tests r²SCAN made most magnetic metals' net moments too large, a few by over half. A weak moment can be several times too large, and even a large one may not be real."], "caution": "Some of these results are doubtful; see the notes after them.", "values": {"magnetic_order": "ferromagnetic", "kind_of_order_is_decided_in_this_method": false, "net_moment_μB_per_formula_unit": 6.14, "magnetisation_T": 0.37, "site_moments_μB": {"Fe": 3.24, "Ni1": 0.79, "Ni3": 0.13, "Ni4": 0.6}, "spin_polarisation_at_fermi_level_percent": -33, "with_spin_orbit": {"sizes_of_spin_moments_μB": {"Fe": 3.23, "Ni": {"from": 0.01, "to": 0.78}}, "net_spin_moment_μB_per_formula_unit": 5.99}, "without_it_on_the_same_k_points": {"sizes_of_spin_moments_μB": {"Fe": 3.23, "Ni": {"from": 0.01, "to": 0.78}}, "net_spin_moment_μB_per_formula_unit": 5.99}, "list_of_orders": [{"order": "parallel spins", "energy_meV_per_magnetic_atom": 0}, {"order": "spins opposed in none of the Fe–Fe pairs at 3.66 Å and all at 14.51 Å", "energy_meV_per_magnetic_atom": 0.4}, {"order": "spins opposed in 1/4 of the Fe–Fe pairs at 3.66 Å and none at 14.51 Å", "energy_meV_per_magnetic_atom": 40}, {"order": "spins opposed in half of the Fe–Fe pairs at 3.66 Å and all at 14.51 Å", "energy_meV_per_magnetic_atom": 62}, {"order": "spins opposed in all of the Fe–Fe pairs at 3.66 Å and none at 14.51 Å", "energy_meV_per_magnetic_atom": 65}]}, "structure": {"cell": {"a": 3.659, "c": 14.51}, "sites": [["Fe", "1a", 0, 0, 0], ["Ni", "1c", 0.5, 0.5, 0], ["Ni", "1d", 0.5, 0.5, 0.5], ["Ni", "2h", 0.5, 0.5, 0.2442], ["Ni", "4i", 0, 0.5, 0.1133], ["Ni", "4i", 0, 0.5, 0.3717], ["Sn", "1b", 0, 0, 0.5], ["Sn", "2g", 0, 0, 0.2435]], "relaxed_in": "r²SCAN", "starting_structure": "a calculated one from the Alexandria database"}, "ground_state": {"method": "r²SCAN", "program": "dft", "energy_above_hull_meV_per_atom": 17}, "notes_on_the_results": {"notes": ["By their coarse meshes of k-points, the list's energies can be several meV off.", "The polarisation is averaged over about 0.1 eV, and is negative since it favours the minority spin.", "The magnetic order is undecided, since the lowest states are too close to rank with confidence. One of them has opposed spins and no net moment, and the values are for another.", "This is the lowest state found from nine collinear starts. The list's distances and energies, per magnetic atom, are from rougher runs with fewer k-points, on the structure relaxed from parallel spins. With the full k-points, and relaxed only where that promised a gain, the best other state lies 1.0 meV per magnetic atom higher. The list leaves out further states, from +63 up. The atoms that count as magnetic here are all of the Fe and 5/12 of the Ni."]}}